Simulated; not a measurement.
{"formula": "Zn2GeO4", "space_group": "R-3", "property": "relaxed structure and ground state", "method": {"name": "r²SCAN", "program": "VASP 6.6.1", "in_general": "The crystal is relaxed with density functional theory in VASP, a plane-wave PAW code, using r²SCAN, a meta-GGA functional, with spin. DFT starts from a learned potential's guess (PET-MAD or PET-OMat) where that lies near the starting structure, and from the starting structure too where the guess goes far. A few collinear magnetic orders are tried wherever a moment survives, and the relaxation keeps the starting symmetry unless such an order lowers it. All this is at 0 K, for perfectly ordered crystals, without zero-point energy, spin–orbit coupling, a Hubbard U or long-range dispersion forces. VASP gives the energies, forces and stresses, and our own optimiser moves the atoms and the cell, with the stress corrected for the finite cutoff."}, "structure": {"cell": {"a": 14.273, "c": 9.529}, "sites": [["Zn", "18f", 0.0217, 0.212, 0.0844], ["Zn", "18f", 0.0247, 0.2155, 0.4172], ["Ge", "18f", 0.0199, 0.2144, 0.7499], ["O", "18f", 0.0026, 0.3279, 0.7488], ["O", "18f", 0.0846, 0.2089, 0.904], ["O", "18f", 0.0882, 0.2109, 0.5975], ["O", "18f", 0.1015, 0.2139, 0.2501]], "relaxed_in": "r²SCAN", "starting_structure": "a measured one from the Crystallography Open Database", "before_relaxation": {"space_group": "R-3", "cell": {"a": 14.27, "c": 9.581}, "sites": [["Zn", "18f", 0.021, 0.215, 0.083], ["Zn", "18f", 0.021, 0.215, 0.417], ["Ge", "18f", 0.021, 0.215, 0.75], ["O", "18f", 0.001, 0.329, 0.75], ["O", "18f", 0.091, 0.221, 0.904], ["O", "18f", 0.091, 0.222, 0.597], ["O", "18f", 0.109, 0.223, 0.25]]}}, "values": {"volume_Å3_per_atom": 13.34, "density_g_per_cm3": 4.75, "formation_energy_eV_per_atom": -1.733, "cohesive_energy_eV_per_atom": 4.31, "band_gap_eV": 2.68, "least_direct_gap_eV": 2.68, "magnetic_order": "none"}, "measured": ["Measured at an unlisted temperature: a = 14.270 Å and c = 9.581 Å (Soviet Physics Crystallography 15, 387, 1970; COD 9014631). The relaxed volume is 0.5% smaller. In the measured cell, the relaxed fractional coordinates put every atom within 0.15 Å of its measured place."], "notes_on_the_results": {"notes": ["Relaxed Zn₂GeO₄: space group R-3, 42 atoms in the primitive cell, 13.34 Å³ per atom, 4.75 g/cm³", "Neighbours: Zn1 and Zn2 have 4 O at 1.94 to 1.98 Å [ZnO₄ tetrahedron, angles 102 to 117°]. Ge has 4 O (3 at 1.76 and 1 at 1.77 Å) [GeO₄ tetrahedron, angles 105 to 112°]. O1, O2, O3 and O4 have 1 Ge at 1.76 to 1.77 Å and 2 Zn at 1.94 to 1.98 Å. The shortest Zn–Ge distance is 3.17 Å and Zn–Zn 3.17 Å.", "DFT ends in this structure both from the starting structure and from a learned potential's guess.", "Formation energy: −1.733 eV per atom, from hcp Zn (space group P6_3/mmc), Ge (space group Fd-3m) and O₂ molecules.", "Magnetism: no moments survive from a start with parallel spins.", "Band gap (r²SCAN): 2.68 eV, direct, at Γ."]}, "run_times": {"this_calculation": ["The learned potential PET-MAD, first guess at the structure, which DFT may not use (42 atoms): 16 s on 4 vCPUs (AMD EPYC).", "VASP, r²SCAN single point, 2 runs (42 atoms, 2×2×2 k-mesh, spin-polarised, light settings): 19 min each on 4 vCPUs (AMD EPYC).", "VASP, r²SCAN single point (42 atoms, 54 k-points): 17 min on 16 vCPUs (Intel Xeon).", "The learned potential PET-OMat, finite-difference Hessian to precondition DFT's relaxation, 2 runs (42 atoms): 15 to 17 s each on 4 vCPUs (Intel Xeon).", "VASP, r²SCAN relaxation, 2 runs (42 atoms, 2×2×2 k-mesh): 14 min (4 steps) and 91 min (13 steps) on 16 vCPUs.", "VASP, r²SCAN single point with band energies (42 atoms, 3×3×3 k-mesh, bands at 50 k-points): 27 min on 16 vCPUs (Intel Xeon).", "Together these used 42 vCPU-hours."]}}